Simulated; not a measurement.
{"molecule": "RuCl(CO)4", "what": "How tetracarbonylchlororuthenium ionises, takes up an electron and breaks into ions, in the gas", "formula": "C4ClO4Ru", "ligands": {"CO": "carbonyl"}, "about": "Each species is calculated as one molecule in vacuum, in its lowest form found. Molecules are chosen to fill series, and some have never been made.", "series": ["The ions of MCl(CO)4, in the gas", "The ions of Ru(CO)4X, in the gas", "The ions of RuClₙ(CO)4, in the gas", "The ions of RuCl(CO)ₙ, in the gas", "Ions by the loss of Cl from MCl(CO)4, in the gas", "Ions by the loss of X from Ru(CO)4X, in the gas", "Ions by the loss of Cl from RuCl(CO)ₙ, in the gas", "Ions by the loss of CO from MCl(CO)4, in the gas", "Ions by the loss of CO from Ru(CO)4X, in the gas", "Ions by the loss of CO from RuClₙ(CO)4, in the gas", "Ions by the loss of CO from RuCl(CO)ₙ, in the gas"], "method": {"program": "PySCF 2.15.1, with density fitting. Our own code converges most of its orbitals, by direct minimisation, moves the atoms, and does some of its sums in a faster order.", "structures": "Relaxed in ωB97X-D3(BJ) and def2-TZVP (def2-SVP on C and H past 12 atoms), with core potentials beyond Kr, and with diffuse s and p functions for an anion. Differences of its forces gave the harmonic vibrations. Hirshfeld's charges and spins rest on spherical, spin-restricted Hartree–Fock atoms in their ground configurations, with fractional fillings.", "search": "A neutral's shapes, conformers and spins were searched with the learned potential OrbMol-v2, and then with DFT. Each ion was relaxed in its likely spins, first in def2-SVP, from the neutral's structure, from forms that the potential proposed and, with up to 8 atoms, from stretched and bent ones. It's the lowest form that any start reached, even if its bonds changed. Other isomers weren't searched for, and may lie lower.", "energies": "Differences of single points on those structures, with all electrons and scalar relativity (X2C), in x2c-TZVPPall with diffuse s, p and d functions (on H, x2c-TZVPall with a diffuse s). Each electronic state is the lowest found in ωB97X-D3(BJ), and the other methods start from it. Open shells are unrestricted, and so is a singlet where that was found to lower it. The main method is ωB97M-V, whose VV10 term is added after convergence, and B2GP-PLYP is a double hybrid. Each species has the spin that is lowest in ωB97M-V, unless all three other functionals put another lower. PBE0, and r²SCAN more so, tend to spread a hole or an extra electron too widely, which makes such ions too stable. An anion counts only if it holds its electron, in ωB97M-V and at its own structure, since the energy of one that doesn't depends on the basis.", "shared_terms": "Every method's value includes the same spin–orbit shift, from two-component X2C with Boettger's screening, in a split-valence basis, with 30% exact and 70% non-collinear Slater exchange, whose spin part is scaled where a transition metal's spin would otherwise change. In tests that scaling itself lowered a state by up to 0.14 eV (2% of an ionisation energy), and which states had it isn't recorded. The shift can also miss much of a degenerate level's lowering, which matters most in small radicals of heavy metals. Adiabatic values and thresholds are for 0 K, with the same unscaled zero-point energies. Vertical ones have none. An affinity is positive where the anion lies below the neutral.", "neutrals_whose_search_was_refined_in_PBE0-D3(BJ)_in_dft": ["Ru(CO)4", "CO"]}, "checks_against_measurements": ["On 24 measured vertical ionisation energies of transition metals' compounds (d⁰ and d¹⁰ halides and oxides, metallocenes and two carbonyls), ωB97M-V is off by a mean of 0.22 eV (2.3%), which passes the limit of 5% that was set beforehand, as do its trends. It had no case like this one, so this counts as unchecked.", "On 23 measured adiabatic ionisation energies of transition metals' compounds (small oxides, carbonyls, Cp compounds and three monofluorides), ωB97M-V is off by a mean of 0.22 eV (2.9%), which passes the limit of 5% that was set beforehand, as do its trends. It had no case like this one, so this counts as unchecked.", "On 36 measured adiabatic electron affinities of transition metals' compounds (mostly oxides and carbonyls, with only two halides), ωB97M-V is off by a mean of 0.20 eV (9.8%), which passes the limit of 12% that was set beforehand, as do its trends. It had no case like this one, so this counts as unchecked.", "On 14 measured vertical detachment energies (two thirds of them of metal halides' closed-shell anions), ωB97M-V is off by a mean of 0.13 eV (2.7%), but that is too few to judge. It gave no value for 1 more. Its mean signed error is -2.0%, and its largest is 0.22 eV. Its differences between related molecules are 17% off, and 5 of the 5 that are clearly not zero have the right sign. The other methods' mean errors are PBE0-D3(BJ) 11.1% on 14, r²SCAN-D4 15.0% on 14, B2GP-PLYP-D3(BJ) 5.4% on 14, CCSD(T) 1.2% on 14.", "On 16 measured thresholds of dissociative ionisation (of halomethanes, three hydrides and three carbonyls), ωB97M-V is off by a mean of 0.25 eV (2.1%), which passes the limit of 3% that was set beforehand, as do its trends. It had no case like this one, so this counts as unchecked.", "Vertical affinities and the other thresholds have no check of their own."], "check_of_the_search": "120 of these molecules, of up to 25 atoms, were drawn at random and calculated again from other starts, with twice the search. Of 63 main-group ones, 59 kept their ionisation energies and adiabatic affinity within 0.05 eV (about 0.5% of an ionisation energy), and in 1 a value changed by over 0.2 eV or only one search found the ion. Of 57 with a transition metal, 54 kept their ionisation energies and adiabatic affinity within 0.05 eV (about 0.5% of an ionisation energy), and in none a value changed by over 0.2 eV or only one search found the ion.", "check_in_a_second_code": "Psi4 1.11 repeated ωB97M-V's single points for 56 small molecules drawn at random, from its own first guess and with no search for the electronic state. Of 99 adiabatic ionisation energies and affinities, 88 agree within 0.02 eV (about 0.2% of an ionisation energy, or 1% of an affinity), and 9 differ by over 0.1 eV. In 8 of those Psi4's total energies are the higher, as they would be if it stopped in a higher state. The median difference is 0.3 meV. ", "doubts": ["Some of these results are doubtful; see the notes after them."], "ionisation": {"vertical_ionisation_energy": {"eV": {"ωB97M-V": 7.86, "PBE0-D3(BJ)": 7.98, "r²SCAN-D4": 8.0, "B2GP-PLYP-D3(BJ)": 8.0}, "agreement": "They agree on its sign, and span 0.14 eV (2% of ωB97M-V's).", "of_which_eV": {"spin–orbit": 0.0}}, "adiabatic_ionisation_energy": {"eV": {"ωB97M-V": 7.52, "PBE0-D3(BJ)": 7.65, "r²SCAN-D4": 7.75, "B2GP-PLYP-D3(BJ)": 7.67}, "agreement": "They agree on its sign, and span 0.23 eV (3% of ωB97M-V's).", "of_which_eV": {"zero-point": 0.04, "spin–orbit": 0.0}}, "the_ion's_relaxation_from_the_neutral's_structure_in_ωB97M-V_eV": -0.39, "the_orbital_that_is_emptied_in_ωB97M-V": {"percent_on": {"Ru 4d": 44, "C 2p": 18, "C 2s": 13, "Cl 3p": 9, "O 2p": 8, "beyond the free atoms' filled and partly filled shells": 5}, "rms_radius_Å": 1.8, "without_that_electron_it_is_a": "singlet"}}, "attachment": {"vertical_electron_affinity": {"eV": {"ωB97M-V": 2.06, "PBE0-D3(BJ)": 2.15, "r²SCAN-D4": 2.22, "B2GP-PLYP-D3(BJ)": 2.45}, "agreement": "They agree on its sign, and span 0.39 eV (19% of ωB97M-V's).", "of_which_eV": {"spin–orbit": 0.0}}, "adiabatic_electron_affinity": {"eV": {"ωB97M-V": 2.64, "PBE0-D3(BJ)": 2.76, "r²SCAN-D4": 2.89, "B2GP-PLYP-D3(BJ)": 3.04}, "agreement": "They agree on its sign, and span 0.40 eV (15% of ωB97M-V's).", "of_which_eV": {"zero-point": 0.02, "spin–orbit": 0.0}}, "anion's_vertical_detachment_energy": {"eV": {"ωB97M-V": 3.71, "PBE0-D3(BJ)": 3.76, "r²SCAN-D4": 3.76, "B2GP-PLYP-D3(BJ)": 4.06}, "agreement": "They agree on its sign, and span 0.35 eV (9% of ωB97M-V's).", "of_which_eV": {"spin–orbit": -0.02}}, "the_ion's_relaxation_from_the_neutral's_structure_in_ωB97M-V_eV": -0.56, "the_extra_electron's_orbital_in_the_relaxed_anion_in_ωB97M-V": {"percent_on": {"Ru 4d": 48, "C 2p": 19, "O 2p": 13, "C 2s": 10, "Cl 3p": 6}, "rms_radius_Å": 1.8, "without_that_electron_it_is_a": "doublet"}}, "breaking": {"a_threshold_is": "The least energy that an electron has to bring, for two parts at rest in their lowest forms. An ion can appear later than that, since no barrier or rate of breaking is calculated, and attachment happens only at the molecule's resonances, which aren't calculated either. A negative threshold means that the step gives out energy. To break a bond into neutrals or an ion pair, an electron usually has to excite the molecule first, which can take several eV more than the energy given. Only the breaks that are listed were calculated, and another, such as one within a ligand or the loss of H2 or HX, may need less.", "breaks": [{"parts": [{"species": "Ru(CO)4", "name": "tetracarbonylruthenium", "spins": {"Ru(CO)4": "singlet", "Ru(CO)4⁺": "doublet", "Ru(CO)4⁻": "doublet"}, "in_ωB97M-V_eV": {"adiabatic ionisation energy": 7.14, "adiabatic electron affinity": 1.7}}, {"species": "Cl", "name": "chlorine atom", "spins": {"Cl": "doublet", "Cl⁺": "triplet", "Cl⁻": "singlet"}, "in_ωB97M-V_eV": {"adiabatic ionisation energy": 12.99, "adiabatic electron affinity": 3.59}}], "thresholds": [{"bond dissociation energy at 0 K": "RuCl(CO)4 → Ru(CO)4 + Cl", "eV": {"ωB97M-V": 2.94, "PBE0-D3(BJ)": 2.84, "r²SCAN-D4": 2.89, "B2GP-PLYP-D3(BJ)": 2.6}, "agreement": "They agree on its sign, and span 0.34 eV (12% of ωB97M-V's).", "of_which_eV": {"zero-point": -0.04, "spin–orbit": -0.04}}, {"dissociative ionisation": "e⁻ + RuCl(CO)4 → Ru(CO)4⁺ + Cl + 2 e⁻", "eV": {"ωB97M-V": 10.08, "PBE0-D3(BJ)": 10.31, "r²SCAN-D4": 10.6, "B2GP-PLYP-D3(BJ)": 10.39}, "agreement": "They agree on its sign, and span 0.52 eV (5% of ωB97M-V's).", "of_which_eV": {"zero-point": -0.03, "spin–orbit": -0.04}, "dissociation_energy_of_RuCl(CO)4⁺_into_these_in_ωB97M-V_eV": 2.57}, {"dissociative ionisation": "e⁻ + RuCl(CO)4 → Ru(CO)4 + Cl⁺ + 2 e⁻", "eV": {"ωB97M-V": 15.93, "PBE0-D3(BJ)": 15.81, "r²SCAN-D4": 15.91, "B2GP-PLYP-D3(BJ)": 15.49}, "agreement": "They agree on its sign, and span 0.44 eV (3% of ωB97M-V's).", "of_which_eV": {"zero-point": -0.04, "spin–orbit": -0.01}, "dissociation_energy_of_RuCl(CO)4⁺_into_these_in_ωB97M-V_eV": 8.41}, {"dissociative attachment": "e⁻ + RuCl(CO)4 → Ru(CO)4⁻ + Cl", "eV": {"ωB97M-V": 1.25, "PBE0-D3(BJ)": 0.91, "r²SCAN-D4": 0.76, "B2GP-PLYP-D3(BJ)": 0.64}, "agreement": "They agree on its sign, and span 0.61 eV (49% of ωB97M-V's).", "of_which_eV": {"zero-point": -0.08, "spin–orbit": -0.04}, "dissociation_energy_of_RuCl(CO)4⁻_into_these_in_ωB97M-V_eV": 3.88}, {"dissociative attachment": "e⁻ + RuCl(CO)4 → Ru(CO)4 + Cl⁻", "eV": {"ωB97M-V": -0.64, "PBE0-D3(BJ)": -0.68, "r²SCAN-D4": -0.68, "B2GP-PLYP-D3(BJ)": -0.91}, "agreement": "They agree on its sign, and span 0.27 eV (42% of ωB97M-V's).", "of_which_eV": {"zero-point": -0.04, "spin–orbit": 0.0}, "dissociation_energy_of_RuCl(CO)4⁻_into_these_in_ωB97M-V_eV": 1.99}, {"ion pair": "e⁻ + RuCl(CO)4 → Ru(CO)4⁺ + Cl⁻ + e⁻", "eV": {"ωB97M-V": 6.5, "PBE0-D3(BJ)": 6.79, "r²SCAN-D4": 7.03, "B2GP-PLYP-D3(BJ)": 6.88}, "agreement": "They agree on its sign, and span 0.53 eV (8% of ωB97M-V's).", "of_which_eV": {"zero-point": -0.03, "spin–orbit": 0.0}}]}, {"parts": [{"species": "RuCl(CO)3", "name": "tricarbonylchlororuthenium", "spins": {"RuCl(CO)3": "doublet", "RuCl(CO)3⁺": "singlet", "RuCl(CO)3⁻": "singlet"}, "in_ωB97M-V_eV": {"adiabatic ionisation energy": 8.06, "adiabatic electron affinity": 2.56}}, {"species": "CO", "name": "carbon monoxide", "spins": {"CO": "singlet", "CO⁺": "doublet"}, "in_ωB97M-V_eV": {"adiabatic ionisation energy": 14.21}, "notes": ["No form of CO⁻ was found that holds its electron and lies less than 1 eV above CO, in ωB97X-D3(BJ) and without zero-point energy."]}], "thresholds": [{"bond dissociation energy at 0 K": "RuCl(CO)4 → RuCl(CO)3 + CO", "eV": {"ωB97M-V": 0.89, "PBE0-D3(BJ)": 1.14, "r²SCAN-D4": 1.28, "B2GP-PLYP-D3(BJ)": 1.18}, "agreement": "They agree on its sign, and span 0.39 eV (44% of ωB97M-V's).", "of_which_eV": {"zero-point": -0.08, "spin–orbit": -0.01}}, {"dissociative ionisation": "e⁻ + RuCl(CO)4 → RuCl(CO)3⁺ + CO + 2 e⁻", "eV": {"ωB97M-V": 8.95, "PBE0-D3(BJ)": 9.17, "r²SCAN-D4": 9.24, "B2GP-PLYP-D3(BJ)": 9.22}, "agreement": "They agree on its sign, and span 0.29 eV (3% of ωB97M-V's).", "of_which_eV": {"zero-point": -0.05, "spin–orbit": 0.0}, "dissociation_energy_of_RuCl(CO)4⁺_into_these_in_ωB97M-V_eV": 1.43}, {"dissociative ionisation": "e⁻ + RuCl(CO)4 → RuCl(CO)3 + CO⁺ + 2 e⁻", "eV": {"ωB97M-V": 15.1, "PBE0-D3(BJ)": 15.12, "r²SCAN-D4": 15.12, "B2GP-PLYP-D3(BJ)": 15.2}, "agreement": "They agree on its sign, and span 0.10 eV (1% of ωB97M-V's).", "of_which_eV": {"zero-point": -0.08, "spin–orbit": -0.01}, "dissociation_energy_of_RuCl(CO)4⁺_into_these_in_ωB97M-V_eV": 7.58}, {"dissociative attachment": "e⁻ + RuCl(CO)4 → RuCl(CO)3⁻ + CO", "eV": {"ωB97M-V": -1.67, "PBE0-D3(BJ)": -1.64, "r²SCAN-D4": -1.7, "B2GP-PLYP-D3(BJ)": -2.06}, "agreement": "They agree on its sign, and span 0.42 eV (25% of ωB97M-V's).", "of_which_eV": {"zero-point": -0.09, "spin–orbit": 0.0}, "dissociation_energy_of_RuCl(CO)4⁻_into_these_in_ωB97M-V_eV": 0.97}, {"ion pair": "e⁻ + RuCl(CO)4 → RuCl(CO)3⁻ + CO⁺ + e⁻", "eV": {"ωB97M-V": 12.54, "PBE0-D3(BJ)": 12.34, "r²SCAN-D4": 12.13, "B2GP-PLYP-D3(BJ)": 11.97}, "agreement": "They agree on its sign, and span 0.57 eV (5% of ωB97M-V's).", "of_which_eV": {"zero-point": -0.09, "spin–orbit": 0.0}}]}], "notes": ["In ωB97M-V the lowest dissociative ionisation here is e⁻ + RuCl(CO)4 → RuCl(CO)3⁺ + CO + 2 e⁻, at 8.95 eV. It's the lowest in the other methods too.", "In ωB97M-V the lowest dissociative attachment here is e⁻ + RuCl(CO)4 → RuCl(CO)3⁻ + CO, at -1.67 eV. It's the lowest in the other methods too."]}, "structures": [{"species": "RuCl(CO)4", "spin": "doublet", "⟨S²⟩_in_ωB97M-V": 0.75, "spins_relaxed": ["doublet", "quartet"], "starts_relaxed": {"by the learned potential": 22, "by DFT": 6}, "in_ωB97X-D3(BJ)": {"parts": [{"part": "Ru", "count": 1, "Hirshfeld_charge_e": 0.27, "Hirshfeld_spin": 0.62}, {"part": "Cl", "count": 1, "distances_Å": {"Ru–Cl": 2.364}, "Hirshfeld_charge_e": -0.33, "Hirshfeld_spin": 0.08}, {"part": "CO", "count": 1, "distances_Å": {"Ru–C": 1.9}, "Hirshfeld_charge_e": -0.04, "Hirshfeld_spin": 0.06}, {"part": "CO", "count": 1, "distances_Å": {"Ru–C": 1.95}, "Hirshfeld_charge_e": 0.01, "Hirshfeld_spin": 0.07}, {"part": "CO", "count": 2, "distances_Å": {"Ru–C": 1.97}, "Hirshfeld_charge_e": 0.04, "Hirshfeld_spin": 0.09}], "angles_degrees": {"C–Ru–C": [93, 96, 166], "C–Ru–Cl": [86, 99, 164]}, "zero_point_energy_eV": 0.936, "atoms_Å": "Ru 0.000 0.000 0.000; Cl -0.838 0.962 1.991; C 0.745 -0.276 -1.727; O 1.189 -0.447 -2.759; C -0.248 -1.885 0.436; O -0.381 -2.987 0.657; C 1.776 0.183 0.833; O 2.772 0.282 1.355; C -1.808 0.292 -0.726; O -2.863 0.453 -1.094"}}, {"species": "RuCl(CO)4⁺", "spin": "singlet", "spins_relaxed": ["singlet", "triplet"], "starts_relaxed": {"by the learned potential": 25, "by DFT": 3}, "in_ωB97X-D3(BJ)": {"parts": [{"part": "Ru", "count": 1, "Hirshfeld_charge_e": 0.46}, {"part": "Cl", "count": 1, "distances_Å": {"Ru–Cl": 2.265}, "Hirshfeld_charge_e": -0.15}, {"part": "CO", "count": 1, "distances_Å": {"Ru–C": 1.866}, "Hirshfeld_charge_e": 0.16}, {"part": "CO", "count": 1, "distances_Å": {"Ru–C": 1.958}, "Hirshfeld_charge_e": 0.14}, {"part": "CO", "count": 2, "distances_Å": {"Ru–C": 2.014}, "Hirshfeld_charge_e": 0.19}], "angles_degrees": {"C–Ru–C": [89, 91, 92, 94, 172], "C–Ru–Cl": [86, 108, 163]}, "zero_point_energy_eV": 0.977, "atoms_Å": "Ru 0.000 0.000 0.000; Cl -0.268 2.109 0.782; C 0.742 0.097 -1.709; O 1.191 0.211 -2.734; C -0.001 -1.952 -0.145; O -0.014 -3.074 -0.196; C 1.823 0.077 0.853; O 2.831 0.170 1.325; C -1.863 0.192 -0.740; O -2.891 0.348 -1.149"}}, {"species": "RuCl(CO)4⁻", "spin": "singlet", "spins_relaxed": ["singlet", "triplet"], "starts_relaxed": {"by the learned potential": 23, "by DFT": 4}, "in_ωB97X-D3(BJ)": {"parts": [{"part": "Ru", "count": 1, "Hirshfeld_charge_e": 0.14}, {"part": "Cl", "count": 1, "distances_Å": {"Ru–Cl": 2.468}, "Hirshfeld_charge_e": -0.43}, {"part": "CO", "count": 3, "distances_Å": {"Ru–C": 1.935}, "Hirshfeld_charge_e": -0.18}, {"part": "CO", "count": 1, "distances_Å": {"Ru–C": 1.848}, "Hirshfeld_charge_e": -0.17}], "angles_degrees": {"C–Ru–C": [93, 120], "C–Ru–Cl": [87, 180]}, "zero_point_energy_eV": 0.92, "atoms_Å": "Ru 0.000 0.000 0.000; Cl -1.504 1.637 1.073; C -0.997 0.307 -1.630; O -1.589 0.490 -2.596; C 1.125 -1.226 -0.802; O 1.829 -1.991 -1.301; C 1.461 1.178 0.469; O 2.331 1.874 0.747; C -0.646 -1.288 1.291; O -1.029 -2.053 2.057"}}], "notes_on_the_results": {"doubts": ["ωB97M-V lies 0.34 eV outside the other functionals' range for e⁻ + RuCl(CO)4 → Ru(CO)4⁻ + Cl, so the main value is unsure. In smaller compounds of transition metals where it did so, CCSD(T) usually lay towards the others."]}, "run_times": ["search over shapes, conformers and spins, with the learned potential OrbMol-v2, 2 runs (8 to 10 atoms): 23 to 30 s each on 4 vCPUs (AMD EPYC, Intel Xeon).", "ωB97X-D3(BJ) relaxations of a neutral species, with its vibrations, and its single points in four functionals and with spin–orbit coupling, and its ions at that structure, its Hartree–Fock orbitals and its dipole in small fields, in PySCF, 3 runs (8 to 10 atoms): 1,235 to 3,590 s each on 8 vCPUs (AMD EPYC).", "search over the ions' shapes, conformers and spins, with the learned potential OrbMol-v2, 3 runs (8 to 10 atoms): 23 to 46 s each on 4 vCPUs (AMD EPYC, Intel Xeon).", "ωB97X-D3(BJ) relaxations of a cation, with its vibrations, and its single points in four functionals and with spin–orbit coupling, in PySCF, 3 runs (8 to 10 atoms): 1,421 to 1,978 s each on 8 vCPUs (AMD EPYC, Intel Xeon).", "ωB97X-D3(BJ) relaxations of an anion, with its vibrations, and its single points in four functionals and with spin–orbit coupling, in PySCF, 3 runs (8 to 10 atoms): 1,226 to 2,074 s each on 8 vCPUs (AMD EPYC).", "ωB97X-D3(BJ) relaxations of a neutral species, with its vibrations, and its single points in four functionals and with spin–orbit coupling, and its ions at that structure, its Hartree–Fock orbitals and its dipole in small fields, in PySCF, 2 runs (1 to 2 atoms): 20 to 21 s each on 4 vCPUs (AMD EPYC).", "ωB97X-D3(BJ) relaxations of a cation, with its vibrations, and its single points in four functionals and with spin–orbit coupling, in PySCF, 2 runs (1 to 2 atoms): 14 to 26 s each on 4 vCPUs (AMD EPYC).", "ωB97X-D3(BJ) relaxations of an anion, with its vibrations, and its single points in four functionals and with spin–orbit coupling, in PySCF (1 atoms): 13 s on 4 vCPUs (AMD EPYC).", "ωB97X-D3(BJ) relaxations of an anion, in PySCF (2 atoms): 14 s on 4 vCPUs (AMD EPYC)."]}